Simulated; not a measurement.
{"formula": "(NS2)(AsF6)", "space_group": "C2/m", "property": "effective masses", "method": {"name": "r²SCAN+rVV10 without spin–orbit coupling or phonons, as the bare bands' conductivity masses, averaged over each edge's carriers at 300 K", "program": "The DFT code and BoltzTraP2 26.3.1", "known_error": "We have no test on crystals of molecules, whose masses depend strongly on the functional, and whose real carriers often hop as small polarons."}, "notes": ["A carrier's mass is the harmonic mean over directions.", "The distance to the next band is the least at one k-point, among the states within 0.1 eV of the edge.", "Values are capped at 50 mₑ. A heavier mass is only rough, and the interpolation's noise can make it far too light.", "Coordinates of k are in the reciprocal axes of the conventional cell.", "The remaining notes are on the crystal's structure and ground state.", "In a crystal of molecules, the gap in r²SCAN+rVV10 was typically 35 to 45% narrower than by G₀W₀ in our tests."], "values": {"electron_mass_mₑ": 2.9, "electron_masses_by_direction_mₑ": {"at 5° from the normal to the bc plane": 1.4, "along b": 3.3, "at 5° from c": 30}, "electron_density_of_states_mass_mₑ": 9.8, "effective_density_of_conduction_states_at_300_K_per_cm3": 7.7e+20, "conduction_bottom_at": "zone-boundary point k = (0.5, 0.5, −0.5)", "distance_to_the_next_conduction_band_eV": 0.02, "hole_mass_mₑ": 3.0, "hole_masses_by_direction_mₑ": {"along b": 1.9, "at 3° from the normal to the bc plane": 2.2, "at 3° from c": "over 50"}, "hole_density_of_states_mass_mₑ": 5.4, "effective_density_of_valence_states_at_300_K_per_cm3": 3.1e+20, "valence_top_at": "zone-boundary point k = (1, 0, 0)", "distance_to_the_next_valence_band_eV": 0.1}, "structure": {"cell": {"a": 9.354, "b": 6.259, "c": 5.17, "beta": 90.58}, "sites": [["As", "2a", 0, 0, 0], ["N", "2d", 0, 0.5, 0.5], ["S", "4i", 0.3572, 0, 0.3696], ["F", "4i", 0.1024, 0, 0.7217], ["F", "8j", 0.1104, 0.1967, 0.1328]], "relaxed_in": "r²SCAN+rVV10", "starting_structure": "a calculated one from the Materials Project"}, "ground_state": {"method": "r²SCAN+rVV10", "program": "dft", "energy_above_hull_meV_per_atom": 62, "magnetic_order": "none"}, "notes_on_the_results": {"notes": ["Holes, whose edge lies at the zone-boundary point k = (1, 0, 0): 1.90 mₑ along b, 2.16 at 3° from the normal to the bc plane and 87 at 3° from c, with a harmonic mean of 2.99. Their density-of-states mass, with all bands and valleys, is 5.38 mₑ. At the edge's own wavevector, the next band lies 0.29 eV lower. Among the states within 0.1 eV of the edge, that vertical distance falls to about 0.10 eV."]}, "run_times": {"this_property": ["r²SCAN+rVV10 single point with band energies, 5 runs (10 atoms, 64 k-points): from 6 s (bands at 261 k-points) to 10 s (bands at 320 k-points) on 16 vCPUs (AMD EPYC), summing to 38 s.", "BoltzTraP2, band interpolation and Boltzmann transport (10 atoms, 4 bands, 626 irreducible k-points): 8 s on 4 vCPUs (Intel Xeon).", "Together these used 11 vCPU-minutes."]}}